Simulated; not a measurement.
{"formula": "LaAlO3", "space_group": "Imma", "property": "electric field gradients and quadrupole couplings", "method": {"name": "r²SCAN", "program": "dft", "known_error": "In our tests on 74 crystals, 83 quadrupole couplings of various elements lay typically 10% from the measured ones, and within 25% four times in five, though small ones can be far off."}, "notes": ["The gradients are for atoms at rest. Vzz is the tensor's principal value of largest size. A coupling is the size of eQVzz/h, for the isotope's tabulated quadrupole moment Q (Stone, IAEA, INDC(NDS)-0833, 2021). A site's number counts its element's sites in the structure's order.", "The remaining notes are on the crystal's structure and ground state.", "The gap in r²SCAN is typically 20 to 30% too narrow, by our tests."], "caution": "Some of these results are doubtful; see the notes after them.", "structure": {"cell": {"a": 5.36, "b": 7.572, "c": 5.374}, "sites": [["La", "4e", 0, 0.25, 0.4993], ["Al", "4a", 0, 0, 0], ["O", "4e", 0, 0.25, 0.9641], ["O", "8g", 0.25, 0.0183, 0.25]], "relaxed_in": "r²SCAN", "starting_structure": "a calculated one from the Materials Project"}, "values": {"sites": {"La": {"Vzz_1e21_V_per_m2": -2.76, "asymmetry": 0.69, "isotope": "139La", "quadrupole_coupling_size_MHz": 13.8, "highest_NQR_line_MHz": 2.8}, "Al": {"Vzz_1e21_V_per_m2": 0.039, "asymmetry": 0.85, "Vzz_axis": "along a", "isotope": "27Al", "quadrupole_coupling_size_MHz": 0.14, "highest_NQR_line_MHz": 0.038}, "O1": {"Vzz_1e21_V_per_m2": 2.23, "asymmetry": 0.28, "isotope": "17O", "quadrupole_coupling_size_MHz": 1.38, "highest_NQR_line_MHz": 0.407}, "O2": {"Vzz_1e21_V_per_m2": 2.17, "asymmetry": 0.05, "isotope": "17O", "quadrupole_coupling_size_MHz": 1.34, "highest_NQR_line_MHz": 0.403}}}, "measured": ["The measured quadrupole coupling of its La atoms is 7.1 ± 0.4 MHz, for ¹³⁹La, by nuclear magnetic resonance, on a powder, for the crystal whose published structure has space group R-3c (Spencer Noakes, thesis, 2013)."], "ground_state": {"method": "r²SCAN", "program": "dft", "energy_above_hull_meV_per_atom": 0, "magnetic_order": "none"}, "notes_on_the_results": {"notes": ["By Löwdin's projections, Al's p orbital along the axis of Vzz holds 0.46 electrons, and the two across it 0.46 each on average. These counts move charge from anions to cations, so they compare only between sites with like neighbours, and to about 0.03 electron. In our tests an imbalance of under 0.2 electron followed the gradient poorly.", "Where the asymmetry is near 1, Vzz's sign and axis say little."]}, "run_times": {"this_property": ["r²SCAN single point with electric field gradients (10 atoms, 7×7×7 k-mesh): 6 s on 4 vCPUs (AMD EPYC).", "r²SCAN single point (10 atoms, 7×7×7 k-mesh): 9 s on 4 vCPUs (AMD EPYC).", "Together these used 60 vCPU-seconds."]}}